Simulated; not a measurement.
{"formula": "Sc11Nb3O24", "space_group": "P1", "property": "point defect", "of": {"defect": "interstitial H"}, "method": {"name": "DD-RSH-CAM supercell at one k-point, with the atoms held where r²SCAN left them after a search in PBEsol, and corrected for its size", "program": "VASP 6.6.1, with our DFT code for the band gap and the permittivities, and pydefect 0.10.1 for the correction", "known_error": "Hydrogen's levels were 0.13 eV from measured ones on average in eight semiconductors, though in wide gaps it came out deep where a shallow state is also seen."}, "notes": ["Charges from +1 to −1 were calculated, in a supercell of 114 atoms whose images lie 9.3 Å apart. There, at one mean-value k-point, away from Γ, VASP relaxed eleven defect structures with PBEsol, and then, with r²SCAN, the best at each charge that the defect held. A relaxation stops, often at its first step in the second functional, once it is predicted to gain under 4 meV more in the first or 8 meV in the second, and that gain is counted. One that runs out of steps may have up to 50 meV left. The size correction (after Kumagai and Oba) uses a static permittivity of 25 to 35 by axis.", "VASP then ran DD-RSH-CAM on four of the defect's structures and on the perfect cell, with the atoms held. Those are the states that were stable in r²SCAN or might become so, and the hybrid hasn't tested any other charge. The valence-band top is the perfect cell's highest level, moved by r²SCAN's step from its k-point to the true top, and the gap of 5.8 eV is DD-RSH-CAM's by our DFT code. DD-RSH-CAM's share of exact exchange falls from 100% at short range to 21% at long range, which is the inverse of the crystal's electronic permittivity, and is half way between at 0.3 Å. Where a band edge is made of d levels whose shell isn't full, DD-RSH-CAM's gap can be far too wide: by 1 to 3 eV in the monoxides from MnO to NiO (Liu et al., 2020, J. Phys.: Condens. Matter 32, 015502). In our tests it is 0.7 eV too wide in TiO₂, whose shell is empty, and in LiCoO₂, whose cobalt has no moment, it is 6.5 eV where HSE06 gives 4.2.", "Only its likeliest places were calculated, so a lower one may have been missed. Only the nearest neighbours are listed, so longer bonds may be left out.", "The remaining notes are on the crystal's structure and ground state.", "In a wide-gap oxide of Ti, V, Nb, Ta, Mo or W, the gap in r²SCAN is typically 0 to 15% below the measured edge of absorption, by our tests."], "values": {"host_band_gap_eV": 5.81, "stable_charges": [1, 0, -1], "transition_levels": [{"charges": "+1/0", "above_valence_band_eV": 4.42, "below_conduction_band_eV": 1.39}, {"charges": "0/-1", "above_valence_band_eV": 4.69, "below_conduction_band_eV": 1.12}]}, "structure": {"cell": {"a": 7.866, "b": 7.887, "c": 7.921, "alpha": 71.33, "beta": 72.25, "gamma": 72.31}, "sites": [["Sc", "1a", 0, 0, 0], ["Sc", "1a", 0.02, 0.7955, 0.6767], ["Sc", "1a", 0.1776, 0.3567, 0.8835], ["Sc", "1a", 0.2123, 0.1602, 0.5556], ["Sc", "1a", 0.3159, 0.971, 0.2177], ["Sc", "1a", 0.4994, 0.4954, 0.4864], ["Sc", "1a", 0.5347, 0.2833, 0.176], ["Sc", "1a", 0.6789, 0.8613, 0.3817], ["Sc", "1a", 0.7099, 0.6495, 0.0634], ["Sc", "1a", 0.8231, 0.4649, 0.7112], ["Sc", "1a", 0.8914, 0.1789, 0.3511], ["Nb", "1a", 0.0995, 0.5815, 0.2858], ["Nb", "1a", 0.3928, 0.6759, 0.8419], ["Nb", "1a", 0.6062, 0.0791, 0.7762], ["O", "1a", 0.0194, 0.2416, 0.7842], ["O", "1a", 0.0208, 0.3498, 0.4033], ["O", "1a", 0.0982, 0.1642, 0.1095], ["O", "1a", 0.1123, 0.9897, 0.4583], ["O", "1a", 0.1904, 0.8041, 0.1544], ["O", "1a", 0.2032, 0.8935, 0.7818], ["O", "1a", 0.2502, 0.5063, 0.0333], ["O", "1a", 0.2794, 0.5882, 0.6887], ["O", "1a", 0.3298, 0.4332, 0.3643], ["O", "1a", 0.3787, 0.2137, 0.6912], ["O", "1a", 0.4371, 0.0641, 0.3713], ["O", "1a", 0.4749, 0.1511, 0.0073], ["O", "1a", 0.52, 0.7443, 0.285], ["O", "1a", 0.5157, 0.8382, 0.8952], ["O", "1a", 0.588, 0.6626, 0.6169], ["O", "1a", 0.6056, 0.4887, 0.9466], ["O", "1a", 0.6918, 0.3027, 0.6441], ["O", "1a", 0.6911, 0.4024, 0.2686], ["O", "1a", 0.742, 0.9841, 0.5552], ["O", "1a", 0.7774, 0.0793, 0.1919], ["O", "1a", 0.8303, 0.9384, 0.8685], ["O", "1a", 0.8809, 0.7072, 0.1903], ["O", "1a", 0.9333, 0.5636, 0.8676], ["O", "1a", 0.9698, 0.6586, 0.5079]], "relaxed_in": "r²SCAN", "starting_structure": "a calculated one from the Materials Project"}, "ground_state": {"method": "r²SCAN", "program": "our DFT code", "energy_above_hull_meV_per_atom": 8, "magnetic_order": "none"}, "notes_on_the_results": {"notes": ["As the Fermi level rises through the gap, the defect's charge goes from +1 to 0, then −1. (+1/0) lies 4.42 eV above the valence-band top and 1.39 eV below the conduction-band bottom. (0/−1) lies 4.69 eV above the valence-band top and 1.12 eV below the conduction-band bottom.", "Counting from the valence-band top, the study from r²SCAN's energies, in HSE06's gap of 4.8 eV, has (+1/−1) at 3.67 eV. That puts (+1/−1) 1.13 eV below HSE06's conduction-band bottom.", "At a charge of +1, it has 1 O at 0.99 Å. At a charge of 0, with one unpaired electron and 90% of the atoms' spin on one Nb, it has 1 O at 0.99 Å. At a charge of −1, it has 1 Nb at 1.83 Å, 1 Sc at 2.19 Å and 2 O at 2.20 Å."]}, "run_times": {"this_property": ["Our DFT code, r²SCAN DFPT permittivity and Born charges with their ground state (38 atoms, 3×3×3 k-mesh, further k-points of its own for the field's response): 56 s on 16 vCPUs (AMD EPYC).", "Our DFT code, RPA@r²SCAN dielectric matrix at one q-point with its ground state (38 atoms, 1 k-point, 1,801 empty bands, 150 eV screening cutoff): 32 s on 16 vCPUs (AMD EPYC).", "Our DFT code, DD-RSH-CAM single point (38 atoms, 12 k-points): 4.1 min on 16 vCPUs (AMD EPYC).", "Our DFT code, DD-RSH-CAM's screened stand-in single point with band energies (38 atoms, 12 k-points, bands at 3 k-points): 6.5 min on 16 vCPUs (Intel Xeon).", "Our DFT code, r²SCAN single point (38 atoms, 3×3×3 k-mesh): 71 s on 4 vCPUs (AMD EPYC).", "Our DFT code, HSE06 single point with band energies (38 atoms, 12 k-points, bands at 3 k-points): 5.1 min on 16 vCPUs (Intel Xeon).", "Our DFT code, r²SCAN single point with band energies (38 atoms, 60 k-points, bands at 4 k-points): 29 s on 16 vCPUs (AMD EPYC).", "Our DFT code, r²SCAN DFPT Γ-point phonons, permittivity and Born charges with their ground state (38 atoms, 3×3×3 k-mesh, further k-points of its own for the field's response): 4.9 min on 16 vCPUs (AMD EPYC).", "pydefect, finite-size charge corrections, 19 runs: 2 to 9 s each on 4 vCPUs, summing to 61 s.", "Its runs, timed or not, include those on the perfect crystal, and the semilocal search for the defect's structures."]}}